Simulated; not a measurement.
{"formula": "Na2UW2O10", "space_group": "P-1", "property": "Seebeck coefficient against doping and temperature", "of": {"carriers": "electrons"}, "method": {"name": "Boltzmann equation at a constant relaxation time, on r²SCAN's bands with spin–orbit coupling", "program": "The DFT code and BoltzTraP2 26.3.1", "known_error": "In our only tests with gaps over 1 eV in r²SCAN, on three oxides and TiCoSb, whose gaps reach 2.2 eV, it fell short of all 14 measured coefficients, typically by a third. Our checks add no k-points between the lines that a note describes, so a value can occasionally be off by several times what they show, above all where many bands cross near an edge, as in a supercell."}, "notes": ["Each mass is that of one parabolic band with as many electrons and the same conductivity or Seebeck coefficient.", "While one sign of carrier conducts, the coefficient depends on how the relaxation time changes with energy, and not on its length. The second set of values has scattering in proportion to the density of states, which in doped crystals missed measurements by more, nearly always falling short, and sometimes had the wrong sign.", "The highest power factor is sought among the dopings of 10¹⁷ to 10²¹ per cm³ that give the coefficient the carriers' own sign, and leave the Fermi level within 0.5 eV of the gap.", "Doping only moves the Fermi level in the static crystal's bands, which is crude at 10²¹ per cm³. Phonon drag and polarons are left out, and whether the crystal can be so doped or so heated isn't calculated.", "The remaining notes are on the crystal's structure and ground state.", "Where empty 5f levels set the gap, that in r²SCAN can be far narrower than a hybrid functional's, and we haven't tested it against measurement.", "With spin–orbit coupling a gap in r²SCAN is usually too narrow, so it needn't be nearer the real one than the gap without."], "caution": "Some of these results are doubtful; see the notes after them.", "structure": {"cell": {"a": 6.654, "b": 7.554, "c": 8.495, "alpha": 89.95, "beta": 86.31, "gamma": 73.35}, "sites": [["Na", "2i", 0.0888, 0.1058, 0.2991], ["Na", "2i", 0.1029, 0.5944, 0.3038], ["U", "2i", 0.4944, 0.2506, 0.52], ["W", "2i", 0.3322, 0.0449, 0.8639], ["W", "2i", 0.3348, 0.5427, 0.8629], ["O", "2i", 0.0716, 0.1237, 0.8169], ["O", "2i", 0.0762, 0.593, 0.811], ["O", "2i", 0.2094, 0.322, 0.4994], ["O", "2i", 0.2187, 0.8222, 0.467], ["O", "2i", 0.3241, 0.0686, 0.0746], ["O", "2i", 0.3249, 0.5186, 0.0732], ["O", "2i", 0.3437, 0.7904, 0.8597], ["O", "2i", 0.4028, 0.2746, 0.8152], ["O", "2i", 0.4845, 0.9848, 0.6505], ["O", "2i", 0.4895, 0.5219, 0.6504]], "relaxed_in": "r²SCAN", "starting_structure": "a measured one from the Crystallography Open Database"}, "values": {"net_doping_per_cm3": [1e+18, 1e+19, 1e+20, 1e+21], "seebeck_coefficient_microvolt_per_K": {"300 K": [-748, -550, -350, -140], "600 K": [-765, -566, -367, -160], "900 K": [-779, -581, -382, -177]}, "seebeck_coefficient_with_scattering_by_density_of_states_microvolt_per_K": {"300 K": [-762, -563, -363, -150], "600 K": [-767, -569, -369, -160], "900 K": [-776, -578, -379, -173]}, "seebeck_coefficient_by_axis_microvolt_per_K": {"best conducting": {"300 K": [-748, -549, -350, -139], "600 K": [-764, -565, -366, -158], "900 K": [-778, -580, -380, -175]}, "second": {"300 K": [-798, -600, -404, -228], "600 K": [-840, -642, -443, -240], "900 K": [-838, -642, -443, -240]}, "third": {"300 K": [-821, -622, -426, -241], "600 K": [-836, -638, -439, -233], "900 K": [-823, -635, -436, -231]}}, "conductivity_over_relaxation_time_1e18_per_ohm_m_s": {"300 K": [0.0018, 0.018, 0.18, 1.6], "600 K": [0.001, 0.01, 0.1, 0.91], "900 K": [0.00067, 0.0067, 0.066, 0.59]}, "conductivity_over_relaxation_time_by_axis_1e18_per_ohm_m_s": {"best conducting": {"300 K": [0.0054, 0.054, 0.53, 4.8], "600 K": [0.0031, 0.031, 0.31, 2.7], "900 K": [0.002, 0.02, 0.19, 1.7]}, "second": {"300 K": [3.4e-05, 0.00034, 0.0034, 0.033], "600 K": [3.6e-05, 0.00036, 0.0036, 0.036], "900 K": [3.2e-05, 0.00032, 0.0032, 0.031]}, "third": {"300 K": [1.3e-05, 0.00013, 0.0013, 0.013], "600 K": [1.4e-05, 0.00014, 0.0014, 0.015], "900 K": [1.2e-05, 0.00012, 0.0012, 0.012]}}, "fermi_level_above_the_conduction_band_bottom_eV": {"300 K": [-0.19, -0.13, -0.07, 0.0], "600 K": [-0.42, -0.3, -0.18, -0.05], "900 K": [-0.65, -0.47, -0.29, -0.1]}, "conductivity_mass_in_electron_masses": {"300 K": [16, 16, 16, 17], "600 K": [27, 27, 27, 31], "900 K": [42, 42, 42, 48]}, "seebeck_mass_in_electron_masses": {"300 K": [7.2, 7.2, 7.0, 5.5], "600 K": [4.1, 4.1, 4.0, 3.4], "900 K": [3.0, 3.0, 3.0, 2.6]}, "highest_power_factor_over_relaxation_time_1e10_W_per_m_K2_s": {"300 K": 3.7, "600 K": 2.5, "900 K": 1.9}, "doping_at_that_power_factor_per_cm3": {"300 K": 5e+20, "600 K": 6e+20, "900 K": 7e+20}, "seebeck_coefficient_at_that_power_factor_microvolt_per_K": {"300 K": -199, "600 K": -203, "900 K": -205}, "gap_of_these_bands_eV": 2.07}, "ground_state": {"method": "r²SCAN", "program": "dft", "energy_above_hull_meV_per_atom": 0, "magnetic_order": "none"}, "notes_on_the_results": {"notes": ["Those differ slightly, which adds to the error of any difference between the runs, and can by itself fail a check.", "The electrons are so heavy that they may hop rather than move in bands, which the calculation assumes.", "The bands have a gap of 2.07 eV, against a gap of 2.41 eV without spin–orbit coupling. r²SCAN puts empty f bands too low and filled ones too high, so these results would be unreliable if the narrow f bands of U lay near a band edge, which this calculation doesn't tell.", "Within 0.3 eV of their bottom, the conduction bands have minima at the zone-boundary point k = (0.5, 0, 0) (one valley), at Γ (one valley, 0.10 eV higher), at the zone-boundary point k = (0.5, 0.5, 0.5) (one valley, 0.27 eV higher) and at the zone-boundary point k = (0, 0.5, −0.5) (one valley, 0.28 eV higher). Here k is in the reciprocal axes of the conventional cell. Valleys with a barrier of under 15 meV between them count as one. Where two bands cross, the interpolation can make the crossing look like a valley.", "The electrons are so heavy that their band is probably the f band of U, so these values are unreliable.", "The sums count the calculated bands' states within 1.2 eV of the band edges, with BoltzTraP2's limit on the Fermi function's argument (fd._FD_XMAX) set to 60. For the second set, our script finds the mean squared velocity at each energy in bins of 0.005 meV, on up to eight randomly shifted k-meshes.", "BoltzTraP2 interpolated the bands from 338 k-points that symmetry leaves distinct, and misses further points near the edges by about 1 meV. The crystal's lattice planes lie up to 8.5 Å apart, so each k-point near a band edge was put on a line of 16 across the zone, at right angles to those planes. As a check, the sums were repeated with lines of half as many, and with a Fourier series that is smoother from one line to the next, each time with other random shifts. That changes the given tables of Seebeck coefficients and conductivities by 2% or less, with a coefficient's size taken as at least 86 μV/K and at most 500.", "The values without an axis are for grains of all orientations side by side. In so low a symmetry the axes are the conductivity's principal ones, which are found anew at each doping and temperature. It can conduct under 5% as well along the second and along the third as it does at best, so the coefficient there is of little use."]}, "run_times": {"this_property": ["r²SCAN+SOC single point with band energies, 2 runs (30 atoms, 24 k-points): 42 s (bands at 54 k-points) and 82 s (bands at 61 k-points) on 16 vCPUs (Intel Xeon).", "r²SCAN+SOC single point with band energies, 2 runs (30 atoms, 24 k-points): 15 min (bands at 135 k-points) and 24 min (bands at 134 k-points) on 16 vCPUs (Intel Xeon).", "BoltzTraP2, band interpolation and Boltzmann transport, 3 runs (30 atoms, 22 bands): from 12 s (170 irreducible k-points) to 16 s (338 irreducible k-points) on 4 vCPUs (AMD EPYC), summing to 41 s.", "BoltzTraP2, band interpolation and search for valleys (30 atoms, 22 bands, 75 irreducible k-points): 2 s on 4 vCPUs (AMD EPYC).", "Together these used 11 vCPU-hours."]}}